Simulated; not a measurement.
{"formula": "AgI3O8", "space_group": "Pnc2", "property": "point defect", "of": {"defect": "interstitial Li"}, "method": {"name": "HSE06 supercell at one k-point, with the atoms held where r²SCAN left them after a search in PBEsol, and corrected for its size", "program": "VASP 6.6.1, with our DFT code for the band gap and the permittivities, and pydefect 0.10.1 for the correction"}, "notes": ["Charges from +1 to −1 were calculated, in a supercell of 96 atoms whose images lie 11.6 Å apart. There, at one mean-value k-point, away from Γ, VASP relaxed seven defect structures with PBEsol, and then, with r²SCAN, the best at each charge that the defect held. A relaxation stops, often at its first step in the second functional, once it is predicted to gain under 4 meV more in the first or 8 meV in the second, and that gain is counted. One that runs out of steps may have up to 50 meV left. The size correction (after Kumagai and Oba) uses a static permittivity of 8 to 22 by axis.", "Only its likeliest places were calculated, so a lower one may have been missed. Only the nearest neighbours are listed, so longer bonds may be left out.", "The remaining notes are on the crystal's structure and ground state.", "r²SCAN puts Cu's and Ag's filled d levels too high, so such a compound's gap is typically 0.8 to 1.5 eV too narrow, and can close.", "With spin–orbit coupling a gap in r²SCAN is usually too narrow, so it needn't be nearer the real one than the gap without."], "caution": "Some of these results are doubtful; see the notes after them.", "values": {"host_band_gap_eV": 3.73, "stable_charges": [1], "further_charges_may_be_stable": true, "transition_levels": []}, "structure": {"cell": {"a": 8.19, "b": 8.168, "c": 11.74}, "sites": [["Ag", "2a", 0, 0, 0], ["Ag", "2b", 0.5, 0, 0.028], ["I", "2a", 0, 0, 0.5731], ["I", "2b", 0.5, 0, 0.4507], ["I", "4c", 0.2542, 0.2192, 0.8221], ["I", "4c", 0.2717, 0.7445, 0.705], ["O", "4c", 0.0526, 0.1655, 0.67], ["O", "4c", 0.079, 0.2454, 0.4124], ["O", "4c", 0.2348, 0.5689, 0.6152], ["O", "4c", 0.2336, 0.5903, 0.0877], ["O", "4c", 0.2755, 0.0031, 0.8461], ["O", "4c", 0.3331, 0.5445, 0.8531], ["O", "4c", 0.4188, 0.2387, 0.4379], ["O", "4c", 0.4876, 0.7382, 0.1822]], "relaxed_in": "r²SCAN", "starting_structure": "a measured one from the Crystallography Open Database"}, "ground_state": {"method": "r²SCAN", "program": "our DFT code", "energy_above_hull_meV_per_atom": 0, "magnetic_order": "none"}, "notes_on_the_results": {"notes": ["VASP then ran HSE06 on three of the defect's structures and on the perfect cell, with the atoms held. Those are the states that were stable in r²SCAN or might become so, and the hybrid hasn't tested any other charge. The valence-band top is the perfect cell's highest level, moved by r²SCAN's step from its k-point to the true top, and the gap of 3.7 eV is HSE06's by our DFT code. These values leave out spin–orbit coupling, which narrows the ground state's gap by 0.22 eV.", "The study in r²SCAN has these doubts. A charge more negative than 0 would be unusual for this defect, and isn't counted. Whether a charge more negative than +1 is stable isn't known, since that turns on an energy that this method can't give. The hybrid ran only on its structures, so a level beside a charge of −1 isn't settled here either.", "As the Fermi level rises through the gap, the defect's charge seems to go from +1 to −1. (+1/−1) isn't settled, and came out 2.17 eV above the valence-band top and 1.55 eV below the conduction-band bottom. It takes more than one electron at once (negative U), and there the charge 0 lies 0.51 eV higher.", "Counting from the valence-band top, the study from r²SCAN's energies, in the same gap, has (+1/−1) at 2.17 eV. Not all of that study's levels are settled.", "At a charge of +1, it has 5 O at 2.00 to 2.33 Å. At a charge of −1, it has 3 O at 1.90 to 2.04 Å, and one O atom has moved 1.4 Å towards it.", "At a charge of −1, HSE06 leaves a force of 0.8 eV/Å, net of any in the perfect cell, on an atom, so that state might gain up to some tenths of an eV by relaxing.", "At a charge of −1 at least one starting structure didn't settle, or rearranged the whole cell, and is left out. At a charge of −1 the defect has more electrons than its kind usually holds. The extra electrons may be trapped on the host's atoms beside it, and no run shows whether they would be lower if trapped far away.", "HSE06 often makes so wide a gap too narrow, by a few tenths of an eV or, in the widest, by over 2 eV, so levels may lie further from one edge or both than is given, and one just inside the true gap may be missed.", "The remaining notes are on the crystal's structure and ground state.", "The ground state's band edges weren't searched for again with spin–orbit coupling, so its gap with that may be too wide."], "on_the_method": {"known_error": "This sort of defect wasn't checked systematically, but donors' levels deeper than 0.1 eV were 0.3 eV from measured ones on average, and anion vacancies' 0.5 eV."}}, "run_times": {"this_property": ["Our DFT code, r²SCAN single point (48 atoms, 18 k-points): 40 s on 4 vCPUs (AMD EPYC).", "Our DFT code, HSE06 single point with band energies (48 atoms, 18 k-points, bands at 2 k-points): 9.1 min on 32 vCPUs (AMD EPYC).", "Our DFT code, r²SCAN single point with band energies (48 atoms, 24 k-points, bands at 4 k-points): 23 s on 16 vCPUs (AMD EPYC).", "Our DFT code, r²SCAN DFPT Γ-point phonons, permittivity and Born charges with their ground state (48 atoms, 24 k-points, further k-points of its own for the field's response): 8.5 min on 16 vCPUs (AMD EPYC).", "pydefect, finite-size charge corrections, 9 runs: 2 to 3 s each on 4 vCPUs, summing to 24 s.", "Its runs, timed or not, include those on the perfect crystal, and the semilocal search for the defect's structures."]}}